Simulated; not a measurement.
{"formula": "PbCPH6Cl3", "space_group": "Pm", "property": "band gap", "method": {"name": "HSE06, without phonons or spin–orbit coupling, but for the values that name the coupling", "program": "dft", "known_error": "In our tests on 56 compounds of Tl, Pb or Bi, HSE06 without spin–orbit coupling missed the measured gap by 0.5 eV on average, and was usually too wide."}, "notes": ["The change that spin–orbit coupling makes to the gap is from HSE06 made self-consistent with it.", "If this is a halide perovskite, its gap with the coupling is far too narrow: in our tests by 0.5 eV with germanium, and in static cubic cells by 1.1 to 2.1 with tin and 1.5 with lead.", "Coordinates of k are in the reciprocal axes of the conventional cell."], "caution": "The crystal's structure or ground state is in some doubt; see the notes after the results.", "structure": {"cell": {"a": 5.731, "b": 5.821, "c": 5.751, "beta": 97}, "sites": [["Pb", "1a", 0, 0, 0], ["C", "1b", 0.3804, 0.5, 0.6], ["P", "1b", 0.5936, 0.5, 0.3994], ["H", "1b", 0.2066, 0.5, 0.4996], ["H", "1b", 0.8196, 0.5, 0.5205], ["H", "2c", 0.4037, 0.3463, 0.7087], ["H", "2c", 0.5689, 0.3054, 0.2549], ["Cl", "1a", 0.5055, 0, 0.9682], ["Cl", "1a", 0.952, 0, 0.517], ["Cl", "1b", 0.9917, 0.5, 0.0253]], "relaxed_in": "r²SCAN+rVV10", "starting_structure": "a calculated one from the Alexandria database"}, "values": {"band_gap_eV": 3.1, "gap_type": "direct", "valence_top_at": "zone-boundary point k = (0.5, 0.5, −0.5)", "conduction_bottom_at": "zone-boundary point k = (0.5, 0.5, −0.5)", "least_direct_gap_eV": 3.1, "band_gap_with_spin_orbit_eV": 1.96, "gap_type_with_spin_orbit": "indirect, but nearly direct", "least_direct_gap_with_spin_orbit_eV": 1.99}, "ground_state": {"method": "r²SCAN+rVV10", "program": "dft", "energy_above_hull_meV_per_atom": 10, "band_gap_eV": 2.7, "band_gap_with_spin_orbit_eV": 1.59, "magnetic_order": "none"}, "notes_on_the_results": {"notes": ["The remaining notes are on the crystal's structure and ground state.", "The crystal's strongest bonds, judged by their lengths, formed layers before its relaxation, and now form a three-dimensional network."]}, "run_times": {"this_property": ["HSE06 single point with band energies, 2 runs (12 atoms): 6 s (3×3×3 k-mesh, bands at 3 k-points) and 13 s (54 k-points, bands at 2 k-points) on 16 vCPUs.", "HSE06+SOC single point with band energies (12 atoms, 3×3×3 k-mesh, bands at 3 k-points): 55 s on 16 vCPUs (Intel Xeon).", "Together these used 20 vCPU-minutes."]}}